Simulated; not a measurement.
{"formula": "Li3P7", "space_group": "P2_12_12_1", "property": "Seebeck coefficient against doping and temperature", "of": {"carriers": "electrons"}, "method": {"name": "Boltzmann equation at a constant relaxation time, on r²SCAN's bands with spin–orbit coupling", "program": "The DFT code and BoltzTraP2 26.3.1", "known_error": "In our only tests with gaps over 1 eV in r²SCAN, on three oxides and TiCoSb, whose gaps reach 2.2 eV, it fell short of all 14 measured coefficients, typically by a third. Our checks add no k-points between the lines that a note describes, so a value can occasionally be off by several times what they show, above all where many bands cross near an edge, as in a supercell."}, "notes": ["Each mass is that of one parabolic band with as many electrons and the same conductivity or Seebeck coefficient.", "The values without an axis are for grains of all orientations side by side.", "While one sign of carrier conducts, the coefficient depends on how the relaxation time changes with energy, and not on its length. The second set of values has scattering in proportion to the density of states, which in doped crystals missed measurements by more, nearly always falling short, and sometimes had the wrong sign.", "The highest power factor is sought among the dopings of 10¹⁷ to 10²¹ per cm³ that give the coefficient the carriers' own sign, and leave the Fermi level within 0.5 eV of the gap.", "Doping only moves the Fermi level in the static crystal's bands, which is crude at 10²¹ per cm³. Phonon drag and polarons are left out, and whether the crystal can be so doped or so heated isn't calculated.", "The remaining notes are on the crystal's structure and ground state.", "The gap in r²SCAN is typically 20 to 30% too narrow, by our tests."], "values": {"net_doping_per_cm3": [1e+18, 1e+19, 1e+20, 1e+21], "seebeck_coefficient_microvolt_per_K": {"300 K": [-632, -434, -248, -96], "600 K": [-727, -528, -332, -143], "900 K": [-765, -567, -368, -173]}, "seebeck_coefficient_with_scattering_by_density_of_states_microvolt_per_K": {"300 K": [-533, -336, -151, -46], "600 K": [-653, -455, -261, -97], "900 K": [-715, -516, -320, -137]}, "seebeck_coefficient_by_axis_microvolt_per_K": {"a": {"300 K": [-632, -436, -252, -114], "600 K": [-738, -540, -344, -155], "900 K": [-775, -576, -378, -181]}, "b": {"300 K": [-613, -416, -227, -70], "600 K": [-701, -503, -306, -118], "900 K": [-744, -545, -347, -153]}, "c": {"300 K": [-659, -462, -272, -101], "600 K": [-739, -541, -344, -150], "900 K": [-773, -574, -376, null]}}, "conductivity_over_relaxation_time_1e18_per_ohm_m_s": {"300 K": [0.019, 0.18, 1.7, 13], "600 K": [0.012, 0.12, 1.2, 10], "900 K": [0.0093, 0.092, 0.91, 8.0]}, "conductivity_over_relaxation_time_by_axis_1e18_per_ohm_m_s": {"a": {"300 K": [0.019, 0.19, 1.8, 14], "600 K": [0.014, 0.14, 1.3, 12], "900 K": [0.011, 0.11, 1.1, 9.7]}, "b": {"300 K": [0.022, 0.22, 2.0, 12], "600 K": [0.012, 0.12, 1.2, 8.6], "900 K": [0.0081, 0.081, 0.79, 6.4]}, "c": {"300 K": [0.014, 0.14, 1.4, 12], "600 K": [0.011, 0.11, 1.1, 9.7], "900 K": [0.0088, 0.088, 0.87, null]}}, "undoped_seebeck_coefficient_microvolt_per_K": {"900 K": null}, "undoped_seebeck_coefficient_with_scattering_by_density_of_states_microvolt_per_K": {"900 K": 625}, "undoped_seebeck_coefficient_by_axis_microvolt_per_K": {"a": {"900 K": 453}, "b": {"900 K": -169}, "c": {"900 K": null}}, "undoped_conductivity_over_relaxation_time_1e18_per_ohm_m_s": {"900 K": 2e-05}, "undoped_conductivity_over_relaxation_time_by_axis_1e18_per_ohm_m_s": {"a": {"900 K": 3.1e-05}, "b": {"900 K": 1.3e-05}, "c": {"900 K": 1.5e-05}}, "undoped_carriers_of_each_sign_per_cm3": {"900 K": 920000000000000.0}, "fermi_level_above_the_conduction_band_bottom_eV": {"300 K": [-0.12, -0.06, 0.0, 0.1], "600 K": [-0.31, -0.2, -0.07, 0.07], "900 K": [-0.53, -0.35, -0.17, 0.02]}, "conductivity_mass_in_electron_masses": {"300 K": [1.5, 1.5, 1.6, 2.2], "600 K": [2.3, 2.3, 2.3, 2.8], "900 K": [3.0, 3.0, 3.1, 3.5]}, "seebeck_mass_in_electron_masses": {"300 K": [2.9, 2.9, 3.1, 3.4], "600 K": [3.0, 3.0, 3.0, 2.8], "900 K": [2.7, 2.7, 2.7, 2.5]}, "highest_power_factor_over_relaxation_time_1e10_W_per_m_K2_s": {"300 K": 14, "600 K": 22, "900 K": 24}, "doping_at_that_power_factor_per_cm3": {"300 K": 4e+20, "600 K": 6e+20, "900 K": 8e+20}, "seebeck_coefficient_at_that_power_factor_microvolt_per_K": {"300 K": -148, "600 K": -183, "900 K": -192}, "gap_of_these_bands_eV": 2.08}, "structure": {"cell": {"a": 7.625, "b": 9.831, "c": 10.536}, "sites": [["Li", "4a", 0.0703, 0.0255, 0.0147], ["Li", "4a", 0.0977, 0.801, 0.8093], ["Li", "4a", 0.1508, 0.6929, 0.3161], ["P", "4a", 0.0334, 0.9298, 0.2343], ["P", "4a", 0.0339, 0.9436, 0.566], ["P", "4a", 0.0945, 0.6334, 0.0048], ["P", "4a", 0.1265, 0.2816, 0.0046], ["P", "4a", 0.1366, 0.0483, 0.3882], ["P", "4a", 0.1841, 0.4287, 0.6178], ["P", "4a", 0.218, 0.3747, 0.1805]], "relaxed_in": "r²SCAN", "starting_structure": "a calculated one from the Materials Project"}, "ground_state": {"method": "r²SCAN", "program": "dft", "energy_above_hull_meV_per_atom": 3, "magnetic_order": "none"}, "notes_on_the_results": {"notes": ["The bands have a gap of 2.08 eV, against a gap of 2.08 eV without spin–orbit coupling.", "Within 0.3 eV of their bottom, the conduction bands have minima at a point near k = (0.38, 0, 0) (2 valleys), at the zone-boundary point k = (0.5, 0, 0) (one valley, in one spin–orbit branch, 0.05 eV higher), at the zone-boundary point k = (0, 0, 0.5) (one valley, 0.06 eV higher), at the zone-boundary point k = (0, 0.5, 0) (one valley, 0.09 eV higher) and further off at other points. Here k is in the reciprocal axes of the conventional cell. Valleys with a barrier of under 15 meV between them count as one. Where the coupling parts the spins, a valley that is named for a point may lie beside it. Where two bands cross, the interpolation can make the crossing look like a valley.", "The sums count the calculated bands' states within 1.2 eV of the band edges, with BoltzTraP2's limit on the Fermi function's argument (fd._FD_XMAX) set to 60. For the second set, our script finds the mean squared velocity at each energy in bins of 0.005 meV, on up to eight randomly shifted k-meshes.", "BoltzTraP2 interpolated the bands from 298 k-points that symmetry leaves distinct, and misses further points near the edges by about 1 meV. The crystal's lattice planes lie up to 10.5 Å apart, so each k-point near a band edge was put on a line of 12 across the zone, at right angles to those planes. As a check, the sums were repeated with lines of half as many, and with a Fourier series that is smoother from one line to the next, each time with other random shifts. That changes the given tables of Seebeck coefficients and conductivities by 5% or less, with a coefficient's size taken as at least 86 μV/K and at most 500. Any that it changes by over 5%, or doesn't give, is null, as is an axis's coefficient wherever its conductivity is. So is any mass or power factor that rests on one, or itself changes by over 10%, or whose best doping isn't settled.", "The undoped values hang on the gap, and the coefficient above all on the assumption that electrons and holes have the same relaxation time. At 900 K they hold only for a perfect crystal, since a real one's defects can outnumber so few carriers. At 300 and 600 K so few carriers cross the gap that they aren't given."]}, "run_times": {"this_property": ["r²SCAN+SOC single point with band energies, 3 runs (40 atoms, 3×3×3 k-mesh): from 41 s (bands at 31 k-points) to 6.1 min (bands at 89 k-points) on 16 vCPUs, summing to 8.6 min.", "r²SCAN+SOC single point with band energies (40 atoms, 3×3×3 k-mesh, bands at 196 k-points): 11 min on 16 vCPUs (Intel Xeon).", "BoltzTraP2, band interpolation and Boltzmann transport, 3 runs (40 atoms, 56 bands): from 30 s to 40 s (both of those: 298 irreducible k-points) on 4 vCPUs (AMD EPYC), summing to 1.8 min.", "BoltzTraP2, band interpolation and search for valleys (40 atoms, 56 bands, 108 irreducible k-points): 2 s on 4 vCPUs (AMD EPYC).", "Together these used 5.2 vCPU-hours."]}}